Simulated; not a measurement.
{"formula": "Na2BaPbCl6", "space_group": "R3", "property": "refractive index and optical absorption", "method": {"name": "r²SCAN+rVV10 by independent particles, moved to HSE06's gap, without excitons, local fields, phonons or spin–orbit coupling", "program": "dft", "known_error": "In our tests on 54 crystals with direct gaps over 1.2 eV, it missed the refractive index measured below the gap by 3% on average, while Abbe numbers were about a quarter too high, and absorption near the edge was often only half the measured."}, "notes": ["If p, d or f levels of Pb form a band edge, spin–orbit coupling mixes them, which can shrink the spread between polarisations.", "The onsets share the error of HSE06's gap. In our tests on ten halides of Tl or Pb, HSE06 without spin–orbit coupling missed the measured gap by 0.3 eV on average, either way.", "In our tests on five halides of Tl or Pb, HSE06's gap with the coupling was 0.4 to 1.0 eV narrower than the measured one.", "Coordinates of k are in the reciprocal axes of the conventional cell.", "The remaining notes are on the crystal's structure and ground state.", "Without spin–orbit coupling, the gap in r²SCAN+rVV10 of a halide of Tl or Pb is typically about 10% too narrow.", "With spin–orbit coupling a gap in r²SCAN+rVV10 is usually too narrow, so it needn't be nearer the real one than the gap without."], "caution": "Some of these results are doubtful; see the notes after them.", "values": {"refractive_index_at_long_wavelengths": 1.77, "electronic_permittivity": 3.12, "refractive_index_at_589_nm": 1.8, "refractive_index_at_589_nm_by_polarisation": {"across c": 1.81, "along c": 1.78}, "birefringence_at_long_wavelengths": 0.026, "birefringence_at_589_nm": 0.028, "abbe_number": 30, "onset_of_direct_absorption_at_1_per_μm_eV": 5.23, "onset_above_band_gap_eV": 0.04, "onset_of_direct_absorption_at_10_per_μm_eV": 5.55, "direct_absorption_at_589_nm_per_μm": 0, "efficiency_of_an_ideal_solar_cell_0.5_μm_thick_by_direct_absorption_percent": 0.0}, "structure": {"cell": {"a": 7.298, "c": 18.376}, "sites": [["Na", "3a", 0, 0, 0], ["Na", "3a", 0, 0, 0.494], ["Ba", "3a", 0, 0, 0.2146], ["Pb", "3a", 0, 0, 0.7033], ["Cl", "9b", 0.0338, 0.3159, 0.0925], ["Cl", "9b", 0.0232, 0.6128, 0.2617]], "relaxed_in": "r²SCAN+rVV10", "starting_structure": "a calculated one from the Alexandria database"}, "ground_state": {"method": "r²SCAN+rVV10", "program": "dft", "energy_above_hull_meV_per_atom": 64, "magnetic_order": "none"}, "notes_on_the_results": {"notes": ["Every transition is moved up by 0.65 eV, which makes the least direct gap 5.22 eV, as in HSE06. The band gap in HSE06 is 5.19 eV, and without phonons nothing is absorbed between the two.", "The transition across r²SCAN+rVV10's least direct gap, at the zone-boundary point k = (0, 0, 1.5), is allowed: its Kane energy 2|p|²/m is 1.01 eV, as a mean over polarisations (0.00 across c and 3.0 along c).", "Some polarisation reaches 1 per μm at 5.22 eV, and at 5.48 eV all of them do, a spread of 0.26 eV. By axis, it is first reached at 5.48 eV across c and 5.22 eV along c.", "Up to 12 eV, the mean ε₂, smoothed by 0.1 eV, has peaks of 1.9 at 5.7 eV, 4.2 at 6.2 eV, 5.0 at 7.0 eV and 3.1 at 9.4 eV.", "Spin–orbit coupling, which is left out, narrows the least direct gap by 0.61 eV, and may move the onsets by as much."]}, "run_times": {"this_property": ["HSE06 single point with band energies (10 atoms, 25 k-points, bands at 4 k-points): 33 s on 16 vCPUs (Intel Xeon).", "r²SCAN+rVV10 single point with independent-particle optics (10 atoms, 4×4×4 k-mesh, 98 bands, k·p interpolation between the k-points): 65 s on 4 vCPUs (Intel Xeon).", "r²SCAN+rVV10 single point with independent-particle optics (10 atoms, 4×4×4 k-mesh, 1 k-point for the optics, 34 empty bands): 71 s on 4 vCPUs (Intel Xeon).", "Together these used 18 vCPU-minutes."]}}